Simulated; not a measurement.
{"formula": "Ca2MgRh4Sb3", "space_group": "P-4m2", "property": "Mössbauer parameters", "of": {"nucleus": "121Sb"}, "method": {"name": "r²SCAN", "program": "dft", "known_error": "In our tests its isomer shifts missed 16 measured ones by 0.5 mm/s on average, and its quadrupole couplings missed 83 measured ones of various elements, three of them Sb's, by 10% in the median."}, "notes": ["The parameters are for atoms at rest. Velocities are for the γ ray of 37.13 keV. The coupling is eQVzz, for the ground level's tabulated quadrupole moment Q of −543 mb (Stone, IAEA, INDC(NDS)-0833, 2021). A site's number counts its element's sites in the structure's order.", "The isomer shift is against InSb, from the density at the nucleus by a straight line that is fitted to the measured shifts of 16 sites. In our tests that line put InSb itself at +0.47 mm/s, and not at zero. How well it ranks similar crystals hasn't been tested.", "Spin–orbit coupling is left out, which can move the gradients at and beside Sb. In our tests it moved some heavy elements' by next to nothing, and Bi's in Bi₂Se₃ by over half."], "caution": "Some of these results are doubtful; see the notes after them.", "structure": {"cell": {"a": 4.299, "c": 11.124}, "sites": [["Ca", "2g", 0, 0.5, 0.2495], ["Mg", "1a", 0, 0, 0], ["Rh", "1c", 0.5, 0.5, 0.5], ["Rh", "1d", 0, 0, 0.5], ["Rh", "2g", 0, 0.5, 0.8631], ["Sb", "1b", 0.5, 0.5, 0], ["Sb", "2g", 0, 0.5, 0.6336]], "relaxed_in": "r²SCAN", "starting_structure": "a calculated one from the Alexandria database"}, "values": {"sites": {"Sb1": {"isomer_shift_mm_per_s": 2.29, "quadrupole_coupling_mm_per_s": 0.89, "Vzz_1e21_V_per_m2": -2.04, "asymmetry": 0, "Vzz_axis": "along c"}, "Sb2": {"isomer_shift_mm_per_s": 2.04, "quadrupole_coupling_mm_per_s": 4.36, "Vzz_1e21_V_per_m2": -9.93, "asymmetry": 0.3, "Vzz_axis": "along c (towards a neighbouring Rh)"}}, "mean_isomer_shift_mm_per_s": 2.12}, "ground_state": {"method": "r²SCAN", "program": "dft", "energy_above_hull_meV_per_atom": 50, "magnetic_order": "none"}, "notes_on_the_results": {"notes": ["At Sb1, a coarser mesh of k-points changes the quadrupole coupling by 0.06 mm/s.", "By Löwdin's projections, Sb1's valence shell holds 1.57 s and 3.81 p electrons, of which the p orbital along the axis of Vzz holds 1.25 electrons, and the two across it 1.28 each on average; Sb2's valence shell holds 1.52 s and 3.50 p electrons, of which the p orbital along the axis of Vzz holds 1.18 electrons, and the two across it 1.16 each on average. These counts move charge from anions to cations, so they compare only between sites with like neighbours, and to about 0.03 electron. In our tests an imbalance of under 0.2 electron followed the gradient poorly. In a few test crystals an s electron was worth about −19 mm/s of shift, and a p electron +1."]}, "run_times": {"this_property": ["r²SCAN single point with electric field gradients, 2 runs (10 atoms): 16 s (968 k-points) and 27 s (1,960 k-points) on 16 vCPUs (AMD EPYC).", "r²SCAN single point (10 atoms, 432 k-points): 50 s on 4 vCPUs (AMD EPYC).", "Together these used 15 vCPU-minutes."]}}